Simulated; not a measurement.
{"material": "amorphous Nb₅₃Ta₃₉Ge₈ oxide", "family": "optical oxide films and glasses", "design": {"base": "Nb", "second": "Ta", "second_percent": 39, "third": "Ge", "third_percent": 8, "fourth": null, "fourth_percent": 0}, "nominal_atomic_percent": {"Ge": 2.31, "Nb": 15.32, "O": 71.1, "Ta": 11.27}, "method": "One cell of this glass, which learned potentials quenched from the melt and DFT then relaxed. One cell's values scatter about the glass's. Springs kept the hot anions from pairing. So fast a quench leaves more disorder than a real glass has, and the composition may really crystallise or unmix. VASP then calculated the cells in r²SCAN+rVV10 at one k-point, without spin. A cell counts as relaxed if no force is over 0.15 eV/Å. A learned potential proposes how the ions follow a strain or a field, and directions in which it slides are pinned. That can leave one cell's modulus a fifth too high. The moduli are Voigt's averages, an upper bound. Neighbours are counted within 1.32 times the cation's usual distance to its three nearest anions, and their means are over the cations. The mean bond length averages each kind of bond's median. The formation energy is from the elements' crystals and molecules, whose runs had their own cutoff and k-meshes, with no correction. The electrons' responses are plain r²SCAN's. The spectrum is of independent electrons on a finer mesh, with the empty bands raised by HSE06's shift. Tauc's line is fitted where α is 30,000 to 200,000 per cm, and no gap is given where it ends well below the cells' lowest transitions. The index is at 633 nm, from ε∞ in a finite field, with that spectrum's dispersion.", "check_against_measurements": {"summary": "Against measurements on dense films and bulk glasses of oxides and oxynitrides, this method's mean error, and its root-mean-square error in a change, were: density 1% low and 5% (45 cases); Young's modulus 18% low and 21% (29 cases); index 1% high and 3% (34 cases); dielectric constant κ 3% low and 37% (76 cases); Tauc gap 13% low and 23% (31 cases, and 1 with no value). Over amorphous materials of all sorts, they were 1% high and 2% for 50 bond lengths, and 1% high and 13% for 53 coordination numbers. No formation energy or thermal conductivity was compared.", "properties": {"density": {"bar": "met", "least_change_taken_as_resolved": "12%"}, "Young's modulus": {"bar": "missed, with an error in a change of 21% (23% among films), against a bar of 11% and 64% for predicting no change", "least_change_taken_as_resolved": "26%"}, "refractive index": {"bar": "missed, with an error in a change of 4.1% among films, against a bar of 3.5% and 19% for predicting no change", "least_change_taken_as_resolved": "7%"}, "dielectric constant κ": {"bar": "missed, with an error in a change of 37% (45% among films), against a bar of 15% and 90% for predicting no change", "least_change_taken_as_resolved": "57%"}, "Tauc gap": {"bar": "missed, with an error in a change of 23%, against a bar of 9% and 39% for predicting no change", "least_change_taken_as_resolved": "26%"}, "mean bond length": {"bar": "missed, with an error in a change of 2.7% among films, against a bar of 2% and 22% for predicting no change", "least_change_taken_as_resolved": "4%"}, "mean coordination number": {"bar": "missed, with an error in a change of 13% (15% among films), against a bar of 10% and 69% for predicting no change", "least_change_taken_as_resolved": "17%"}}}, "atoms_in_the_cell": {"Ge": 3, "Nb": 15, "O": 71, "Ta": 11}, "density_g_per_cm3": 5.277, "youngs_modulus_gpa": 68.867, "mean_coordination": 5.345, "mean_bond_length_angstrom": 1.932, "formation_energy_ev_per_atom": -2.804, "static_dielectric_constant": 18.996, "refractive_index": 2.07, "tauc_gap_ev": 4.289, "bulk_modulus_gpa": 54.052, "shear_modulus_gpa": 26.741, "electronic_dielectric_constant": 4.089, "hse06_gap_between_levels_at_gamma_ev": 4.343, "failures": [], "structure_from_the_learned_potential": {"cubic_cell_side_angstrom": 11.419, "positions_angstrom": {"Ge": [[0.775, 5.94, 2.577], [6.878, 4.054, 7.626], [10.098, 7.403, 8.543]], "Nb": [[7.329, 0.521, 2.675], [2.295, 3.793, 0.887], [4.184, 1.48, 3.075], [5.041, 10.714, 9.153], [1.036, 11.025, 3.944], [10.882, 1.304, 1.189], [6.635, 1.954, 11.165], [4.053, 7.039, 1.928], [6.557, 9.591, 0.813], [4.492, 1.655, 6.656], [3.78, 7.752, 7.45], [10.269, 8.722, 2.456], [8.459, 6.793, 11.41], [8.335, 1.448, 6.103], [8.659, 10.295, 7.984]], "O": [[7.662, 10.102, 2.459], [9.865, 5.543, 0.263], [5.723, 4.504, 3.44], [8.066, 2.296, 9.966], [0.844, 0.097, 1.881], [5.608, 0.102, 3.325], [4.392, 2.829, 8.064], [8.024, 3.195, 1.008], [8.542, 4.254, 7.97], [9.445, 10.158, 9.689], [3.236, 11.175, 8.926], [4.998, 7.215, 6.234], [0.471, 4.129, 6.08], [8.463, 10.992, 6.153], [5.609, 3.461, 11.413], [2.692, 1.164, 6.702], [11.292, 8.171, 9.602], [1.592, 10.278, 11.058], [2.114, 9.728, 3.266], [7.048, 6.71, 4.283], [0.495, 10.689, 8.576], [8.88, 7.52, 1.825], [5.619, 1.068, 9.913], [0.359, 7.661, 2.258], [9.738, 7.878, 4.178], [4.249, 6.963, 3.721], [2.147, 6.917, 6.692], [6.055, 2.208, 2.087], [4.712, 2.097, 4.797], [2.44, 5.903, 1.738], [1.401, 2.308, 0.548], [2.483, 0.965, 3.786], [8.777, 6.865, 9.544], [3.803, 6.438, 8.83], [10.432, 5.441, 2.965], [5.626, 8.29, 1.685], [9.741, 2.567, 6.063], [9.413, 8.602, 7.46], [5.833, 4.684, 8.843], [9.25, 0.858, 8.125], [3.027, 4.201, 10.594], [10.27, 2.863, 11.394], [5.211, 0.09, 7.193], [3.115, 8.562, 1.111], [10.658, 2.669, 2.481], [4.962, 5.606, 1.248], [7.971, 1.446, 4.236], [0.545, 4.566, 1.383], [10.558, 9.518, 0.694], [3.759, 4.801, 5.374], [7.693, 8.66, 11.197], [10.734, 10.268, 3.525], [6.421, 4.836, 6.152], [10.772, 6.028, 7.743], [4.734, 8.941, 8.547], [0.845, 11.01, 5.783], [6.976, 10.259, 8.577], [2.732, 9.376, 6.944], [10.831, 3.163, 8.539], [5.22, 10.05, 10.94], [9.293, 5.282, 5.508], [3.724, 0.152, 1.513], [8.155, 4.908, 2.593], [1.399, 5.79, 4.193], [9.295, 0.634, 1.723], [6.826, 2.33, 6.96], [3.506, 3.063, 2.159], [2.47, 4.47, 7.726], [7.132, 5.658, 0.279], [6.909, 0.252, 0.69], [10.86, 0.622, 10.626]], "Ta": [[2.433, 10.286, 1.31], [9.897, 1.996, 9.601], [1.94, 10.944, 7.455], [9.754, 4.12, 1.531], [2.023, 5.25, 5.908], [6.405, 4.258, 1.682], [11.229, 9.932, 10.331], [8.852, 6.251, 3.986], [5.436, 5.752, 4.854], [10.248, 4.357, 6.969], [3.856, 4.53, 8.933]]}}, "structure_relaxed_by_dft": {"cubic_cell_side_angstrom": 11.424, "positions_angstrom": {"Ge": [[0.766, 5.95, 2.568], [6.878, 4.059, 7.658], [10.117, 7.407, 8.54]], "Nb": [[7.347, 0.543, 2.662], [2.293, 3.804, 0.903], [4.205, 1.473, 3.064], [5.049, 10.703, 9.17], [1.06, 11.048, 3.955], [10.899, 1.308, 1.183], [6.652, 1.961, 11.143], [4.061, 7.039, 1.921], [6.57, 9.595, 0.831], [4.509, 1.666, 6.664], [3.77, 7.742, 7.45], [10.257, 8.745, 2.47], [8.455, 6.799, 11.42], [8.325, 1.448, 6.109], [8.653, 10.292, 7.977]], "O": [[7.696, 10.115, 2.445], [9.864, 5.561, 0.26], [5.725, 4.503, 3.439], [8.07, 2.35, 9.931], [0.856, 0.107, 1.895], [5.624, 0.069, 3.273], [4.415, 2.863, 8.062], [8.021, 3.18, 0.997], [8.547, 4.299, 7.964], [9.445, 10.157, 9.681], [3.248, 11.181, 8.937], [5.001, 7.21, 6.237], [0.475, 4.106, 6.073], [8.456, 10.994, 6.154], [5.591, 3.437, 11.423], [2.704, 1.182, 6.713], [11.312, 8.184, 9.597], [1.584, 10.288, 11.071], [2.13, 9.743, 3.272], [7.04, 6.697, 4.294], [0.495, 10.725, 8.596], [8.867, 7.508, 1.836], [5.648, 1.067, 9.889], [0.342, 7.676, 2.261], [9.731, 7.89, 4.174], [4.238, 6.945, 3.716], [2.151, 6.91, 6.678], [6.061, 2.208, 2.114], [4.746, 2.048, 4.793], [2.435, 5.898, 1.737], [1.392, 2.312, 0.572], [2.495, 0.968, 3.793], [8.798, 6.88, 9.556], [3.793, 6.448, 8.846], [10.428, 5.446, 2.958], [5.642, 8.271, 1.684], [9.726, 2.578, 6.078], [9.425, 8.605, 7.456], [5.844, 4.704, 8.883], [9.255, 0.85, 8.129], [3.014, 4.199, 10.613], [10.273, 2.868, 11.395], [5.218, 0.097, 7.196], [3.123, 8.563, 1.114], [10.645, 2.675, 2.48], [4.952, 5.59, 1.232], [7.957, 1.452, 4.247], [0.53, 4.569, 1.38], [10.556, 9.519, 0.69], [3.755, 4.755, 5.35], [7.707, 8.685, 11.207], [10.76, 10.274, 3.522], [6.391, 4.812, 6.171], [10.802, 6.03, 7.743], [4.731, 8.943, 8.541], [0.857, 11.01, 5.788], [6.972, 10.253, 8.594], [2.718, 9.38, 6.979], [10.832, 3.166, 8.536], [5.219, 10.071, 10.967], [9.302, 5.29, 5.499], [3.729, 0.162, 1.505], [8.155, 4.878, 2.604], [1.393, 5.796, 4.19], [9.306, 0.637, 1.733], [6.836, 2.331, 6.983], [3.51, 3.062, 2.172], [2.481, 4.488, 7.728], [7.137, 5.644, 0.286], [6.926, 0.27, 0.674], [10.844, 0.619, 10.648]], "Ta": [[2.434, 10.293, 1.316], [9.897, 2.0, 9.6], [1.942, 10.964, 7.465], [9.753, 4.121, 1.523], [2.027, 5.231, 5.9], [6.399, 4.254, 1.681], [11.228, 9.945, 10.336], [8.849, 6.252, 3.968], [5.428, 5.747, 4.866], [10.25, 4.357, 6.964], [3.86, 4.539, 8.958]]}}, "run_times": ["melt and quench on the learned potential PET-MAD-S 1.6 (with VASP's single points, to correct its pressure), 6 runs (97 to 100 atoms): 6,326 to 11,762 s each on 4 vCPUs (AMD EPYC).", "r²SCAN+rVV10 relaxation in VASP, 6 runs (97 to 100 atoms): 692 to 2,084 s each on 16 vCPUs (AMD EPYC, Intel Xeon).", "r²SCAN response to a field in VASP, 4 runs (97 to 100 atoms): 1,432 to 4,584 s each on 16 vCPUs (AMD EPYC, Intel Xeon).", "r²SCAN+rVV10 force constants in VASP, 4 runs (97 to 100 atoms): 933 to 1,556 s each on 16 vCPUs (AMD EPYC, Intel Xeon).", "r²SCAN+rVV10 elastic constants in VASP, 6 runs (97 to 100 atoms): 1,737 to 3,164 s each on 16 vCPUs (AMD EPYC, Intel Xeon).", "HSE06 levels in VASP, 4 runs (97 to 100 atoms): 285 to 383 s each on 16 vCPUs (AMD EPYC, Intel Xeon).", "r²SCAN optical spectrum in VASP, 4 runs (97 to 100 atoms): 678 to 1,338 s each on 16 vCPUs (AMD EPYC).", "r²SCAN response to a field in VASP (again, by damped steps, as the Born charges had missed their sum rule) (100 atoms): 8,829 s on 16 vCPUs (Intel Xeon)."]}